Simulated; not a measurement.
{"formula": "Cs2PaSe3", "space_group": "Cmcm", "property": "magnetic ground state among collinear orders", "method": {"name": "r²SCAN+rVV10", "program": "dft", "known_error": "On compounds of Ce, Yb and the actinides in our tests, it told rightly whether a magnet has a net moment or is an antiferromagnet in 29 of 41, and gave moments to 30 of 43 that have no magnetic order. Its competing phases and elements may have used any of our builds. Put on one zero, their energies agreed within 0.13 meV per atom in nine of ten, but about one magnetic run in fifty ended in another state."}, "notes": ["The moments are spins alone, and a site's is that within a sphere whose radius is about 0.4 of its atom's shortest bond.", "The values with spin–orbit coupling rest on a further run, with no atom moved and the spins started along c. All the others leave it out.", "Few compounds of Pa have been made, so a missing competing phase is likelier than usual.", "A partly filled 5f shell has several states in r²SCAN, and a calculation can end in one that is up to 0.1 eV per atom above the lowest, with another gap and another ranking of the magnetic orders.", "The moments on protactinium are the spins alone, without the orbital moment, which opposes the spin and is usually as large or larger. The real moments on protactinium, and their order, may be quite different, or they may vanish.", "r²SCAN puts the filled 5f levels of protactinium too high and the empty ones too low, so the real gap may be much wider than r²SCAN's.", "With spin–orbit coupling a gap in r²SCAN+rVV10 is usually too narrow, so it needn't be nearer the real one than the gap without."], "caution": "Some of these results are doubtful; see the notes after them.", "structure": {"cell": {"a": 13.279, "b": 9.668, "c": 7.638}, "sites": [["Cs", "8g", 0.1555, 0.1642, 0.25], ["Pa", "4c", 0, 0.586, 0.25], ["Se", "4c", 0, 0.8603, 0.25], ["Se", "8e", 0.3569, 0, 0]], "relaxed_in": "r²SCAN+rVV10", "starting_structure": "a calculated one, made by putting other elements into a structure from the Materials Project or the Crystallography Open Database and relaxing it with the learned potential PET-OMat"}, "values": {"magnetic_order": "ferromagnetic", "kind_of_order_is_decided_in_this_method": false, "net_moment_μB_per_formula_unit": 1.0, "magnetisation_T": 0.048, "site_moments_μB": {"Pa": 0.8}, "with_spin_orbit": {"sizes_of_spin_moments_μB": {"Pa": 0.75}, "net_spin_moment_μB_per_formula_unit": 0.97}, "without_it_on_the_same_k_points": {"sizes_of_spin_moments_μB": {"Pa": 0.8}, "net_spin_moment_μB_per_formula_unit": 1.0}, "list_of_orders": [{"order": "parallel spins", "energy_meV_per_magnetic_atom": 0}, {"order": "spins opposed in none of the Pa–Pa pairs at 4.17 Å and half at 8.21 Å", "energy_meV_per_magnetic_atom": 0.0}, {"order": "spins opposed in none of the Pa–Pa pairs at 4.17 Å and all at 8.21 Å", "energy_meV_per_magnetic_atom": 0.1}, {"order": "spins opposed in half of the Pa–Pa pairs at 4.17 Å and half at 8.21 Å", "energy_meV_per_magnetic_atom": 0.2}, {"order": "spins opposed in all of the Pa–Pa pairs at 4.17 Å and all at 8.21 Å", "energy_meV_per_magnetic_atom": 0.7}]}, "ground_state": {"method": "r²SCAN+rVV10", "program": "dft", "energy_above_hull_meV_per_atom": 73}, "notes_on_the_results": {"notes": ["By their coarse meshes of k-points, the list's energies can be several meV off.", "The lowest orders that were compared lie within 1 meV per magnetic atom of each other, so in this method the crystal would order only below about 10 K, if at all, unless other pairs of spins couple more strongly.", "The crystal lies 73 meV per atom above another structure of this formula, one built by analogy with a form of Cs₂ThSe₃, in space group C2/m.", "The magnetic order is undecided, since the lowest states are too close to rank with confidence. One of them has opposed spins and no net moment, and the values are for another.", "This is the lowest state found from ten collinear starts. The list's distances and energies, per Pa, are from rougher runs with fewer k-points, on the structure relaxed from parallel spins. With the full k-points, and relaxed only where that promised a gain, the best other state lies within 0.1 meV per Pa of it. In the rougher runs, an opposed order at +0.7 meV per Pa has a gap in r²SCAN+rVV10 that is 0.16 eV wider than parallel spins'. The list leaves out further states, from +0.2 up."]}}